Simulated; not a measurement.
{"formula": "Na", "space_group": "Im-3m", "property": "sound speeds, the Debye temperature, and rough estimates of the thermal conductivity", "method": {"name": "Christoffel's equation for sound, starting from the crystal as relaxed in r²SCAN+D3", "program": "dft", "run_in": "r²SCAN+D3", "by_quantity": ["Debye temperature, longitudinal speed of sound, transverse speed of sound: r²SCAN+D3, from the elastic constants"], "in_general": "The elastic constants, from strained cells in the ground state's own method, give the speeds and the Debye temperature. Cahill's model gives the conductivity of a glass, and Slack's formula a rough one for the crystal, with no scattering calculated and the anharmonicity guessed from Poisson's ratio. In our test on 51 measured crystals, with r²SCAN's elastic constants, Slack's was typically off by a factor of 2.6, either way. The ground state's own program gives the stresses. Our own scripts fit the elastic constants to them, and apply the published formulas."}, "values": {"longitudinal_sound_speed_of_a_polycrystal_in_km/s": 3.42, "shear_sound_speed_of_a_polycrystal_in_km/s": 1.72, "Debye_mean_of_the_sound_speeds_in_km/s": 1.79, "highest_sound_speed_in_any_direction_in_km/s": 4.04, "lowest_sound_speed_in_any_direction_in_km/s": 0.91, "acoustic_impedance_of_a_polycrystal_in_MRayl": 3.6, "Debye_temperature_from_the_elastic_constants_in_K": 161, "least_lattice_thermal_conductivity_at_300_K_by_Cahill's_model_in_W/(m_K)": 0.34, "lattice_thermal_conductivity_at_300_K_by_Slack's_formula_in_W/(m_K)": null}, "structure": {"cell": {"a": 4.166}, "sites": [["Na", "2a", 0, 0, 0]], "relaxed_in": "r²SCAN+D3", "starting_structure": "a measured one from the Crystallography Open Database"}, "notes_on_the_results": {"notes": ["Sound, from the elastic constants by the DFT code's r²SCAN+D3: in a polycrystal 3.42 km/s lengthwise and 1.72 in shear, from a bulk modulus of 8.2 GPa, a shear modulus of 3.1 GPa and a density of 1.06 g/cm³. Its acoustic impedance is 3.6 MRayl.", "The three waves' speeds in km/s are 2.98, 2.53 and 2.53 along a. Over all directions they range from 0.91 to 4.04.", "Debye temperature: 161 K, from a mean speed of 1.79 km/s, which is over the single crystal's directions and weights the slowest waves most.", "Cahill's model gives 0.34 W/(m K) at 300 K for the conductivity that its lattice would have as a glass, which is roughly the least that it could have.", "In r²SCAN+D3 it is a metal, whose electrons carry and scatter heat, so Slack's estimate is left out."]}, "run_times": {"this_calculation": ["r²SCAN+D3 relaxation in a fixed cell for the elastic constants, 2 runs (1 atom, 23×23×23 k-mesh, 1 step): 6 to 9 s each on 16 vCPUs."]}}